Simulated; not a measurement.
{"formula": "Sr2ZnBiSb", "space_group": "Cmc2_1", "property": "infrared spectrum", "method": {"name": "r²SCAN+rVV10, from the harmonic vibrations at Γ and the Born charges, with the response to a field in r²SCAN", "program": "dft", "known_error": "In our tests of r²SCAN on 200 measured infrared and Raman lines of 41 crystals, half of the frequencies were within 1.6% and nine in ten within 7%, soft ones worst, but no intensity was compared with a measurement."}, "notes": ["By symmetry, the optical modes are 5A2, seen in Raman spectra alone; and 9A1 + 4B1 + 9B2, seen in both Raman and infrared spectra.", "Only a few kinds of bond are examined in naming a mode's motion, so it may also stretch others.", "The lines are at their harmonic, transverse frequencies. Stability away from Γ wasn't calculated. Intensities are areas, averaged over directions and for a mole of the formula as it's written. A relative one has the largest as 100, and is null where symmetry forbids the line. Brackets give the direction of the field that is absorbed. Only the main shares of the kinetic energy are given.", "The remaining notes are on the crystal's structure and ground state.", "The ground state's two gaps alone don't show whether spin–orbit coupling has inverted the bands.", "Without spin–orbit coupling, the gap in r²SCAN+rVV10 of a compound of Pb, Bi or Po can be far wider than the real one, as it is in PbTe and Bi₂Te₃.", "With spin–orbit coupling a gap in r²SCAN+rVV10 is usually too narrow, unless the bands are inverted, so it needn't be nearer the real one than the gap without."], "caution": "Some of these results are doubtful; see the notes after them.", "values": {"infrared_active_lines": 22, "strongest_line_cm-1": 140, "its_intensity_km_per_mol": 298, "total_intensity_km_per_mol": 908, "highest_polar_longitudinal_frequency_cm-1": 169, "lines": [{"frequency_cm-1": 49, "symmetry": "B2 (∥ b)", "relative_intensity": 1, "raman_active": true, "kinetic_energy": "Bi 73%, Sr 22%"}, {"frequency_cm-1": 51, "symmetry": "A2", "relative_intensity": null, "raman_active": true, "kinetic_energy": "Bi 68%, Sr 18%"}, {"frequency_cm-1": 52, "symmetry": "A1 (∥ c)", "relative_intensity": 0, "raman_active": true, "kinetic_energy": "Zn 36%, Bi 36%"}, {"frequency_cm-1": 60, "symmetry": "A1 (∥ c)", "relative_intensity": 0, "raman_active": true, "kinetic_energy": "Bi 38%, Sb 30%, Sr 25%"}, {"frequency_cm-1": 67, "symmetry": "A1 (∥ c)", "relative_intensity": 7, "raman_active": true, "kinetic_energy": "Sr 80%, Bi 15%"}, {"frequency_cm-1": 74, "symmetry": "B1 (∥ a)", "relative_intensity": 0, "raman_active": true, "kinetic_energy": "Bi 37%, Sr 33%, Sb 30%"}, {"frequency_cm-1": 78, "symmetry": "B2 (∥ b)", "relative_intensity": 0, "raman_active": true, "kinetic_energy": "Zn 51%, Sr 27%"}, {"frequency_cm-1": 85, "symmetry": "A1 (∥ c)", "relative_intensity": 6, "raman_active": true, "kinetic_energy": "Zn 47%, Sr 28%"}, {"frequency_cm-1": 88, "symmetry": "B2 (∥ b)", "relative_intensity": 0, "raman_active": true, "kinetic_energy": "Sr 37%, Zn 29%, Bi 23%"}, {"frequency_cm-1": 88, "symmetry": "A2", "relative_intensity": null, "raman_active": true, "kinetic_energy": "Sr 61%, Sb 21%"}, {"frequency_cm-1": 93, "symmetry": "B1 (∥ a)", "relative_intensity": 3, "raman_active": true, "kinetic_energy": "Sr 75%"}, {"frequency_cm-1": 100, "symmetry": "A1 (∥ c)", "relative_intensity": 9, "raman_active": true, "kinetic_energy": "Sb 48%, Sr 26%, Bi 21%"}, {"frequency_cm-1": 101, "symmetry": "B2 (∥ b)", "relative_intensity": 0, "raman_active": true, "kinetic_energy": "Sb 40%, Sr 30%, Bi 27%"}, {"frequency_cm-1": 111, "symmetry": "A1 (∥ c)", "relative_intensity": 25, "raman_active": true, "kinetic_energy": "Sr 53%, Bi 24%, Zn 20%"}, {"frequency_cm-1": 114, "symmetry": "A2", "relative_intensity": null, "raman_active": true, "kinetic_energy": "Sr 85%"}, {"frequency_cm-1": 118, "symmetry": "B2 (∥ b)", "relative_intensity": 79, "raman_active": true, "kinetic_energy": "Sr 67%, Sb 19%"}, {"frequency_cm-1": 121, "symmetry": "A2", "relative_intensity": null, "raman_active": true, "kinetic_energy": "Sb 76%, Sr 19%"}, {"frequency_cm-1": 122, "symmetry": "B2 (∥ b)", "relative_intensity": 6, "raman_active": true, "kinetic_energy": "Sb 66%, Sr 20%"}, {"frequency_cm-1": 125, "symmetry": "A1 (∥ c)", "relative_intensity": 1, "raman_active": true, "kinetic_energy": "Sr 61%, Sb 34%"}, {"frequency_cm-1": 139, "symmetry": "A1 (∥ c)", "relative_intensity": 35, "raman_active": true, "kinetic_energy": "Sr 57%, Sb 33%"}, {"frequency_cm-1": 139, "symmetry": "B2 (∥ b)", "relative_intensity": 16, "raman_active": true, "kinetic_energy": "Zn 81%", "motion": "stretches Zn–Sb and Zn–Bi"}, {"frequency_cm-1": 140, "symmetry": "B1 (∥ a)", "relative_intensity": 100, "raman_active": true, "kinetic_energy": "Zn 52%, Sb 20%", "motion": "stretches Zn–Bi"}, {"frequency_cm-1": 140, "symmetry": "B2 (∥ b)", "relative_intensity": 0, "raman_active": true, "kinetic_energy": "Sr 72%, Sb 17%"}, {"frequency_cm-1": 147, "symmetry": "A2", "relative_intensity": null, "raman_active": true, "kinetic_energy": "Zn 69%, Sr 17%", "motion": "stretches Zn–Bi"}, {"frequency_cm-1": 151, "symmetry": "A1 (∥ c)", "relative_intensity": 4, "raman_active": true, "kinetic_energy": "Zn 59%, Sr 24%"}, {"frequency_cm-1": 155, "symmetry": "B1 (∥ a)", "relative_intensity": 9, "raman_active": true, "kinetic_energy": "Sr 49%, Sb 27%, Zn 21%"}, {"frequency_cm-1": 166, "symmetry": "B2 (∥ b)", "relative_intensity": 0, "raman_active": true, "kinetic_energy": "Sr 86%"}]}, "structure": {"cell": {"a": 4.716, "b": 17.783, "c": 7.715}, "sites": [["Sr", "4a", 0, 0.0222, 0], ["Sr", "4a", 0, 0.2033, 0.3019], ["Zn", "4a", 0, 0.4126, 0.151], ["Bi", "4a", 0, 0.1661, 0.7372], ["Sb", "4a", 0, 0.4344, 0.7861]], "relaxed_in": "r²SCAN+rVV10", "starting_structure": "a calculated one from the Open Quantum Materials Database"}, "ground_state": {"method": "r²SCAN+rVV10", "program": "dft", "energy_above_hull_meV_per_atom": 21, "magnetic_order": "none"}, "notes_on_the_results": {"notes": ["The Born charges, as means over directions and each element's atoms, are 2.22 for Sr, 1.83 for Zn, −3.00 for Bi and −3.27 for Sb. A line's dipole needn't follow from the mean Born charges, since their principal values run from 1.26 to 3.59 for Sr and from 1.50 to 2.34 for Zn.", "Spin–orbit coupling more than halves the gap in r²SCAN+rVV10, so these values, which leave it out, may be far off."]}, "run_times": {"this_property": ["r²SCAN+rVV10 finite-difference Γ-point phonons with their ground state (10 atoms, 144 k-points): 1.7 min on 16 vCPUs (AMD EPYC).", "r²SCAN DFPT permittivity and Born charges with their ground state (10 atoms, 144 k-points, further k-points of its own for the field's response): 1.7 min on 16 vCPUs (AMD EPYC).", "Together these used 54 vCPU-minutes."]}}